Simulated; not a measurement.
{"material": "amorphous Hf₄₄Y₃₆Ta₂₀ oxide", "family": "amorphous high-κ oxides", "design": {"base": "Hf", "second": "Y", "second_percent": 36, "third": "Ta", "third_percent": 20, "fourth": null, "fourth_percent": 0, "nitrogen": 0}, "nominal_atomic_percent": {"Hf": 15.07, "O": 65.75, "Ta": 6.85, "Y": 12.33}, "method": "The learned potential PET-MAD-S 1.6 cooled 6 melts of about 99 atoms (starting temperature 4200 to 4500 K) at 96 to 290 K/ps, with its pressure corrected to DFT's, to 45% of their starting temperature, and then to 300 K in a few ps. r²SCAN+rVV10 then relaxed each glass's atoms and volume at 0 K. Springs kept the hot anions from pairing. So fast a quench leaves more disorder than a real glass has, and the composition may really crystallise or unmix. VASP then calculated the cells in r²SCAN+rVV10 at one k-point, without spin. A cell counts as relaxed if no force is over 0.15 eV/Å. A learned potential proposes how the ions follow a strain or a field, and directions in which it slides are pinned. That can leave one cell's modulus a fifth too high. The moduli are Voigt's averages, an upper bound. Neighbours are counted within 1.32 times the cation's usual distance to its three nearest anions, and their means are over the cations. The mean bond length averages each kind of bond's median. The formation energy is from the elements' crystals and molecules, whose runs had their own cutoff and k-meshes, with no correction. The electrons' responses are plain r²SCAN's. The spectrum is of independent electrons on a finer mesh, with the empty bands raised by HSE06's shift. Tauc's line is fitted where α is 30,000 to 200,000 per cm, and no gap is given where it ends well below the cells' lowest transitions. The index is at 633 nm, from ε∞ in a finite field, with that spectrum's dispersion.", "check_against_measurements": {"summary": "Against measurements on dense films and bulk glasses of oxides and oxynitrides, this method's mean error, and its root-mean-square error in a change, were: density 1% low and 5% (45 cases); Young's modulus 18% low and 21% (29 cases); index 1% high and 3% (34 cases); dielectric constant κ 3% low and 37% (76 cases); Tauc gap 13% low and 23% (31 cases, and 1 with no value). Over amorphous materials of all sorts, they were 1% high and 2% for 50 bond lengths, and 1% high and 13% for 53 coordination numbers. No formation energy or thermal conductivity was compared.", "properties": {"density": {"bar": "met", "least_change_taken_as_resolved": "12%"}, "Young's modulus": {"bar": "missed, with an error in a change of 21% (23% among films), against a bar of 11% and 64% for predicting no change", "least_change_taken_as_resolved": "26%"}, "refractive index": {"bar": "missed, with an error in a change of 4.1% among films, against a bar of 3.5% and 19% for predicting no change", "least_change_taken_as_resolved": "7%"}, "dielectric constant κ": {"bar": "missed, with an error in a change of 37% (45% among films), against a bar of 15% and 90% for predicting no change", "least_change_taken_as_resolved": "57%"}, "Tauc gap": {"bar": "missed, with an error in a change of 23%, against a bar of 9% and 39% for predicting no change", "least_change_taken_as_resolved": "26%"}, "mean bond length": {"bar": "missed, with an error in a change of 2.7% among films, against a bar of 2% and 22% for predicting no change", "least_change_taken_as_resolved": "4%"}, "mean coordination number": {"bar": "missed, with an error in a change of 13% (15% among films), against a bar of 10% and 69% for predicting no change", "least_change_taken_as_resolved": "17%"}}}, "density_g_per_cm3": {"mean": 7.755, "standard_error": 0.086, "cells": 6}, "youngs_modulus_gpa": {"mean": 127.13, "standard_error": 4.512, "cells": 6}, "refractive_index": {"mean": 2.062, "standard_error": 0.012, "cells": 4}, "static_dielectric_constant": {"mean": 18.931, "standard_error": 0.579, "cells": 4}, "tauc_gap_ev": {"mean": 5.199, "standard_error": 0.068, "cells": 4}, "mean_coordination": {"mean": 6.446, "standard_error": 0.048, "cells": 6}, "mean_bond_length_angstrom": {"mean": 2.165, "standard_error": 0.004, "cells": 6}, "formation_energy_ev_per_atom": {"mean": -3.644, "standard_error": 0.007, "cells": 6}, "reuss_lower_bound_on_youngs_modulus_gpa": 115.255, "neighbours": {"Hf": {"O": {"number": 6.4, "median_distance_angstrom": 2.102}}, "O": {"Hf": {"number": 1.469, "median_distance_angstrom": 2.102}, "Ta": {"number": 0.607, "median_distance_angstrom": 1.982}, "Y": {"number": 1.278, "median_distance_angstrom": 2.324}}, "Ta": {"O": {"number": 5.805, "median_distance_angstrom": 1.982}}, "Y": {"O": {"number": 6.863, "median_distance_angstrom": 2.324}}}, "spectrum": {"note": "Near and below the gap it includes the defect states that so fast a quench leaves.", "photon_energy_ev": [4.2, 4.7, 5.2, 5.7, 6.2, 6.7, 7.2, 7.7, 8.2], "epsilon_2": [0.0, 0.0, 0.053, 0.39, 1.397, 2.701, 3.86, 4.585, 4.982]}, "notes_on_the_results": {"remarks": ["2 of the 6 melts showed Bragg peaks at first, and ended amorphous only when cooled again, faster.", "HSE06's highest filled and lowest empty levels at Γ, which may be a defect's, lie 5.02, 5.17, 5.27, 4.93 eV apart in the cells. It puts the six levels on each side of the gap 1.09 eV further apart, on average, than r²SCAN does.", "Tauc's line is fitted to the cells' mean r²SCAN spectrum of independent electrons, raised by that much, where α is 30,000 to 200,000 cm⁻¹. α first reaches 10,000 cm⁻¹ at 5.40 eV and 100,000 cm⁻¹ at 6.00 eV.", "The cells' own indices are 2.052, 2.079, 2.032, 2.083, and those cells' mean density is 7.764 g/cm³."]}, "run_times": ["melt and quench on the learned potential PET-MAD-S 1.6 (with VASP's single points, to correct its pressure), 6 runs (96 to 102 atoms): 8,021 to 13,708 s each on 4 vCPUs (AMD EPYC).", "r²SCAN+rVV10 relaxation in VASP, 6 runs (96 to 102 atoms): 534 to 3,832 s each on 16 vCPUs (AMD EPYC).", "r²SCAN response to a field in VASP, 4 runs (96 to 102 atoms): 1,324 to 2,519 s each on 16 vCPUs (AMD EPYC, Intel Xeon).", "r²SCAN+rVV10 force constants in VASP, 4 runs (96 to 102 atoms): 577 to 818 s each on 16 vCPUs (AMD EPYC).", "r²SCAN+rVV10 elastic constants in VASP, 6 runs (96 to 102 atoms): 973 to 1,851 s each on 16 vCPUs (AMD EPYC).", "HSE06 levels in VASP, 4 runs (96 to 102 atoms): 271 to 591 s each on 16 vCPUs (AMD EPYC, Intel Xeon).", "r²SCAN optical spectrum in VASP, 4 runs (96 to 102 atoms): 630 to 1,066 s each on 16 vCPUs (AMD EPYC)."]}